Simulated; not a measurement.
{"fragment": "SiCl3OH", "formula": "SiHOCl3", "face": "Mo₃Si(110)", "about": "Part of a network of reactions for the thermal atomic layer deposition of Mo3Si on itself. The slab was cut from the crystal at rev-vdW-DF2's lattice (a = 4.891 Å), and is 6.7 Å thick, with its lowest 44% of atoms held and Si outermost. In rev-vdW-DF2 it had the lowest surface energy of 15 endings of 5 low-index faces that aren't polar, each in its smallest cell, at chemical potentials midway between those of the film's equilibria with its two neighbouring solids. In rev-vdW-DF2's tests of this slab with Cl, CO and an adatom, a finer k-mesh than the energies' moved an energy of adsorption by up to 0.008 eV (0.5%), a wider cell (where the site was the same) by 0.005 eV (0.3%), and more held layers by 0.05 eV (3.1%), where the percentages are of those energies' mean size.", "method": "Plane-wave PAW DFT. rev-vdW-DF2 made the structures and vibrations, from starts that learned potentials proposed, and r²SCAN+rVV10, optB88-vdW and RPBE are single points on those structures. optB88-vdW is close kin to rev-vdW-DF2, so their agreement shows little, and RPBE has no dispersion, so it binds large fragments too weakly. A star marks what is adsorbed. Each fragment is alone in its cell on a clean face, where a film that grows is crowded and rough. Energies are electronic, with no zero-point energy unless they say so. The slab is Mo48Si24, with its lowest 32 atoms held, in a cell of 1.35 nm² by 25 Å, with a dipole correction. Its k-mesh is 2×2 shifted for structures and 3×3 shifted for energies, which are extrapolated from a Gaussian smearing of 0.2 eV. Each energy had a search for lower electronic states. rev-vdW-DF2's also tested for a magnet, and the other methods have spin only where it found one. Free molecules and solids were relaxed in rev-vdW-DF2 too, in cells and meshes of their own, and each method has one cutoff for them and the slab. Atoms count as bonded within 1.22 times the sum of their covalent radii plus 0.1 Å, and hollows of different stacking aren't told apart. Wavenumbers are with the slab held still, so by the reduced mass the stretch of a bond to one of its atoms is too low, by up to about half where that atom is much the lighter.", "search": "The learned potential PET-MAD relaxed 112 starts, which were made by bringing the free molecule down onto the face, so a form that lies behind a barrier isn't among them. It then tried 96 changes to the lowest. Another learned potential relaxed 144 more starts. DFT relaxed 5 of the proposed structures.", "known_errors": ["Against 9 binding energies of H, O and small molecules on Ru, Rh and Ir, derived from measurements, the mean absolute error was 0.33 eV (29% of the mean size) in rev-vdW-DF2, 0.49 (43%) in r²SCAN+rVV10, 0.33 (29%) in optB88-vdW and 0.29 (25%) in RPBE. In rev-vdW-DF2, all of them were too strong. RPBE's error is mostly that of NH₃ and two alkanes, which it binds too weakly or not at all. In rev-vdW-DF2, 7 differences between them of over 0.2 eV (0.61 on average) were 25% off, and 100% had the right sign. So rev-vdW-DF2 missed our pass mark (0.2 eV and 25%, with differences under 50% off and 85% right in sign). Trends between faces are barely tested. No measured case had a halogen, a precursor or a large ligand, or was on Mo or a compound.", "A random 75 early fragments were searched again, about three times as hard and from another seed. In rev-vdW-DF2 that found a state over 0.1 eV lower (3% of a mean formation energy) in 6 of them, by at most 0.8 eV. The larger ones among them had had about 50 to 65 starts on PET-MAD, where later ones have 112."], "adsorption_energy_eV": {"reaction": "SiCl3OH(g) → SiCl3OH*", "rev-vdW-DF2": -0.58, "r²SCAN+rVV10": -0.66, "optB88-vdW": -0.68, "RPBE": 0.25, "range": "0.93 eV, 171% of their mean size (0.10 eV without RPBE)", "signs": "differ, but only by RPBE's"}, "formation_energy_eV": {"reaction": "H2O(g) + SiH4(g) + 3 HCl(g) → SiCl3OH* + 4 H2(g)", "rev-vdW-DF2": -3.86, "r²SCAN+rVV10": -4.14, "optB88-vdW": -4.07, "RPBE": -2.58, "range": "1.56 eV, 43% of their mean size (0.28 eV without RPBE)", "signs": "agree"}, "desorption": {"about": "Whole, by detailed balance with an ideal gas, assuming that every collision sticks with no barrier, on 15 sites a nm². It may react sooner. The adsorbate's atoms vibrate harmonically on a rigid slab, with imaginary modes and those under 50 cm⁻¹ raised to that, which understates the entropy of what is loosely bound.", "°C": [200, 300, 400], "rev-vdW-DF2_zero_point_change_on_adsorbing_eV": 0.01, "free_energy_of_adsorption_at_10_Pa_eV": {"rev-vdW-DF2": [0.72, 0.98, 1.23], "r²SCAN+rVV10": [0.64, 0.9, 1.16], "optB88-vdW": [0.63, 0.88, 1.14]}, "log10_rate_constant_per_s": {"rev-vdW-DF2": [11.5, 12.4, 13.0], "r²SCAN+rVV10": [10.7, 11.7, 12.4], "optB88-vdW": [10.5, 11.5, 12.3], "range": [1.0, 0.9, 0.7]}, "unbound_at_this_structure_or_too_weakly_bound_for_a_rate_in": ["RPBE"]}, "in_rev-vdW-DF2": {"bonded": "O to 1 Mo", "bonds_to_the_slab_Å": {"O1–Mo(s)": [2.47]}, "own_bonds_Å": {"O1–H2": 0.98, "O1–Si3": 1.65, "Si3–Cl4": 2.04, "Si3–Cl5": 2.03, "Si3–Cl6": 2.04}, "bader_charge_e": -0.05, "bader_charges_e": {"O1": -1.42, "H2": 0.59, "Si3": 2.97, "Cl4": -0.73, "Cl5": -0.73, "Cl6": -0.73}, "work_function_eV": {"clean": 4.7, "with_it": 4.4}, "d_band_centre_of_the_bonded_atoms_when_clean_eV": -0.28, "largest_move_of_a_slab_atom_Å": 0.1, "wavenumbers_cm-1": "17 25 26 58 63 76 160 168 213 234 261 313 440 586 591 819 894 3519", "poses_and_their_eV_above_it_on_the_structures_mesh": [["O to 1 Mo", 0.0], ["O to 1 Mo", 0.02], ["Cl to 1 Mo", 0.05], ["no bond to the slab", 0.06], ["Cl to 1 Mo", 0.08]], "structure_Å": "O1 0.00 0.00 1.97; H2 -0.21 -0.95 2.12; Si3 0.67 0.86 3.22; Cl4 2.70 0.86 3.10; Cl5 -0.02 2.76 3.09; Cl6 0.08 -0.02 4.96; Mo(s) -0.05 -0.03 -0.49"}, "run_times": ["a search for a fragment's poses with the learned potential PET-MAD (78 atoms): 631 s on 16 vCPUs (AMD EPYC).", "relaxations with a learned potential, and not DFT (78 atoms): 23 s on one shared H100.", "rev-vdW-DF2 relaxation of a slab, 6 runs (72 to 78 atoms): 31 to 328 s each on 16 vCPUs (AMD EPYC).", "rev-vdW-DF2 single point on a slab, with a search for lower electronic states, 3 runs (72 to 78 atoms): 15 to 386 s each on 16 vCPUs (AMD EPYC).", "r²SCAN+rVV10 single point on a slab, with a search for lower electronic states, 2 runs (72 to 78 atoms): 108 to 244 s each on 16 vCPUs (AMD EPYC).", "optB88-vdW single point on a slab, with a search for lower electronic states, 2 runs (72 to 78 atoms): 43 to 84 s each on 16 vCPUs (AMD EPYC).", "RPBE single point on a slab, with a search for lower electronic states, 2 runs (72 to 78 atoms): 35 to 55 s each on 16 vCPUs (AMD EPYC).", "rev-vdW-DF2 force constants of an adsorbate by finite differences in the DFT code (78 atoms): 782 s on 16 vCPUs (AMD EPYC)."]}